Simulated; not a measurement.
{"formula": "Ba4La2Cu2O9", "space_group": "P-4n2", "property": "magnetic ordering temperature, exchange couplings and magnons", "method": {"name": "r²SCAN linear response, with a classical Monte Carlo", "program": "The DFT code and UppASD 6.0.2", "known_error": "On insulators it came within a fifth of the measured ordering temperature for 10 of 16 in our first test, but within a quarter for only 3 of 11 in a second, where it gave 0.5 to 5 times the measured one."}, "notes": ["The spins are turned slightly, with all the electrons free to relax, and the energy is mapped on E = −Σ J e·e over pairs of unit vectors, so a positive J favours parallel spins.", "The response is on a k-mesh of 16 points, with 692 empty bands and a smearing of 0.05 eV.", "The response leaves out the U with which the crystal was relaxed.", "The Curie–Weiss temperature is much rougher than an ordering temperature, and can have the wrong sign where couplings compete.", "A coupling's neighbours are the number of such pairs that an atom of its first site has, on average.", "With the same couplings, quantum spins S would have mean-field and Curie–Weiss temperatures (S + 1)/S times as large as these classical ones.", "On Cu, r²SCAN's magnons are probably too high, as Sr₂CuO₂Cl₂'s are by over half.", "The remaining notes are on the crystal's structure and ground state.", "In our tests on ten oxides and oxychlorides of divalent Cu, the gap in r²SCAN with a U missed measured ones by 0.4 eV on average, and was from 1.0 too narrow to 0.4 too wide.", "r²SCAN+U can choose the wrong magnetic order, or give one to a crystal that really has none."], "caution": "Some of these results are doubtful; see the notes after them.", "values": {"neel_temperature_K": null, "mean_field_temperature_K": 410, "curie_weiss_temperature_K": -330, "model_keeps_the_order": true, "magnon_bandwidth_meV": 344, "fastest_magnon_speed_km_per_s": 190, "mean_spins_with_what_they_induce_μB": {"Cu": 0.68}, "chief_couplings": [{"pair": "Cu–Cu", "distance_Å": 3.61, "neighbours": 1, "spins": "opposed", "J_meV": -0.9}, {"pair": "Cu–Cu", "distance_Å": 3.91, "neighbours": 2, "spins": "opposed", "J_meV": -47.4}, {"pair": "Cu–Cu", "distance_Å": 7.82, "neighbours": 2, "spins": "parallel", "J_meV": 5.3}]}, "structure": {"cell": {"a": 12.037, "c": 3.909}, "sites": [["Ba", "8i", 0.1108, 0.1703, 0.7576], ["La", "4f", 0.3877, 0.1123, 0.25], ["Cu", "4f", 0.1061, 0.3939, 0.25], ["O", "2a", 0, 0, 0], ["O", "4f", 0.2515, 0.2485, 0.25], ["O", "4g", 0.405, 0.905, 0.25], ["O", "8i", 0.022, 0.7138, 0.2508]], "relaxed_in": "r²SCAN+U (U = 3 eV on Cu)", "starting_structure": "a guess, made by putting other elements into another crystal's structure, and relaxing or resizing it with learned potentials"}, "ground_state": {"method": "r²SCAN+U", "program": "dft", "energy_above_hull_meV_per_atom": 0, "magnetic_order": "antiferromagnetic"}, "notes_on_the_results": {"notes": ["In this calculation it is an insulator.", "All of one atom's couplings add up to: Cu +106 meV. In such a sum each counts as positive where it favours this order. The model fades them out between 7 and 14 Å, and each sum is of the faded ones, though the chief couplings are given whole. In the model, parallel spins lie 96 meV per spin above this order, with the structure held.", "This order isn't quite stable in the model, but cooling it in UppASD finds nothing that is lower by a thousandth of its energy.", "In a classical Monte Carlo (UppASD) it orders at 19 K, against 410 K in mean field. Its couplings of over a twentieth of the strongest join the spins only into chains. The Monte Carlo's figure then rests on what little holds the order together, and on the shape of the sample that was simulated, so it isn't given as a value. Whether and where the real crystal orders would also depend on quantum fluctuations and on the anisotropy, which is left out.", "The magnons are from linear spin-wave theory without anisotropy. The long waves' speed in the slowest direction couldn't be settled."]}, "run_times": {"this_property": ["r²SCAN single point (68 atoms, 16 k-points, spin-polarised, light settings): 2.1 min on 16 vCPUs (AMD EPYC).", "r²SCAN single point with exchange couplings (68 atoms, 16 k-points, spin-polarised): 21 min on 32 vCPUs (AMD EPYC).", "UppASD, classical Heisenberg Monte Carlo temperature scan with the model's ground state and spin waves (8 spins and 312 couplings per cell, supercells of some thousands of spins): 37 s on 16 vCPUs (AMD EPYC).", "Together these used 12 vCPU-hours."]}}